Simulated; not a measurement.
{"material": "Al₀.₆₈₇₅Ga₀.₃₁₂₅N/Al₀.₉₃₇₅Ga₀.₀₆₂₅N on GaN(0001)", "family": "junctions of wurtzite nitrides and oxides", "design": {"substrate": "GaN", "face": "0001", "first": "Al0.6875Ga0.3125N", "second": "Al0.9375Ga0.0625N"}, "junction": "Al₀.₆₈₇₅Ga₀.₃₁₂₅N/Al₀.₉₃₇₅Ga₀.₀₆₂₅N on GaN(0001)", "substrate": "GaN", "face": "0001", "method": "VASP. Each layer is strained to the substrate's lattice and relaxed in r²SCAN+rVV10. Its band edges are HSE06's, plus the shift that spin–orbit coupling gives the valence edge in r²SCAN. A superlattice of the two, relaxed in r²SCAN, lines them up. An alloy's conduction edge is the centre of its lowest unfolded valley.", "check_against_measurements": {"summary": "Against ten measured wurtzite junctions, all with GaN or ZnO as one side, changes in the barrier for holes were worse than predicting none. That comes from ScAlN on GaN, which missed a second-hand value (Jin et al., 2020, as quoted by Lonergan et al., 2026) by 0.79 eV. Our DFT code gives the same barrier within 0.01, and the cause is unchecked. Scandium was left out of these rules after that was seen. The other nine missed by 0.07 on average, where their measured barriers average only 0.11 and none is over 0.25, so they miss the bar too. Of four barriers for electrons, two came out at about half the measured value, and one at over twice it. Larger barriers are unchecked, and the gaps weren't scored.", "properties": {"barrier for electrons": {"bar": "missed, with only four measured junctions against the six needed, which were 0.18 eV off on barriers that average 0.33", "least_change_taken_as_resolved": "0.35 eV"}, "barrier for holes": {"bar": "missed, with an error in a change of 0.25 eV, or 0.09 without one junction with scandium, where predicting no change has 0.17 and the bar is half of that", "least_change_taken_as_resolved": "0.35 eV"}}, "failed": {"barrier for holes, counting one junction with scandium, which was then left out of the family": "an error in a change of 0.25 eV, against a bar of 0.09 and 0.17 for predicting no change"}}, "limits": "The atoms are at rest and the interfaces abrupt. Each layer is taken as coherent and uniform, whether or not it could be grown so. This method's gaps are mostly too small, by up to about 0.3 eV in cubic III–V compounds, 0.5 in cubic II–VI ones and 0.9 in ZnO, so it can close a narrow gap that is really open. On this polar face the layers' polarisation gives them fields. The barriers are the steps at the interfaces, without those. An alloy's small cell can split its top valence bands without any strain, which lifts its valence edge. The small cell also mixes the valleys, so the conduction edge can lie 0.3 eV above the cell's lowest level, and is then uncertain by about 0.1. The line-up is the mean over two cuts of the alloy's cell, of which the first is shown.", "definition": "A barrier is the step in energy that a carrier meets in passing from the first layer into the second, as the mean of the superlattice's two interfaces. For electrons it is the second layer's conduction edge less the first's, and for holes the first layer's valence edge less the second's.", "barriers_eV": {"HSE06": {"electrons": 0.404, "holes": 0.078}, "HSE06 with spin–orbit coupling": {"electrons": 0.404, "holes": 0.078}}, "alignment_as_calculated": "of type I, with both carriers in the first layer, though its smaller barrier is near enough to zero for the method's error to change the type", "fields_along_0001_in_the_superlattices_layers_MV_per_cm": [-2.3, 1.5], "first_layer": {"material": "Al0.6875Ga0.3125N", "cell": "one special quasirandom structure of 32 atoms", "unstrained_a_by_Vegards_law_A": 3.127, "mean_strain_in_plane_percent": 1.76, "strain_along_growth_axis_percent": -0.78, "mean_tensile_stress_in_plane_GPa": 8.1, "mean_bond_lengths_A": {"Al–N": 1.91, "Ga–N": 1.959}, "band_gap_eV": {"HSE06": 4.448, "HSE06 with spin–orbit coupling": 4.447}, "HSE06_valleys_above_conduction_edge_eV": {"Γ": [0.0], "U": [1.41, 1.42, 1.42], "K": [1.91], "M": [2.0, 2.0, 2.01]}, "r2SCAN_splitting_of_top_two_valence_bands_by_strain_and_the_cells_low_symmetry_eV": 0.173, "structure_before_relaxing": {"cell_A": [[6.364, 0.0, 0.0], [-3.182, 5.511, 0.0], [0.0, 0.0, 9.967]], "symbols": ["Al", "N", "Al", "N", "Al", "N", "Ga", "N", "Al", "N", "Al", "N", "Al", "N", "Ga", "N", "Al", "N", "Ga", "N", "Al", "N", "Ga", "N", "Ga", "N", "Al", "N", "Al", "N", "Al", "N"], "positions_A": [[0.0, 1.837, 1.246], [0.0, 1.837, 3.115], [1.591, 0.919, 3.738], [1.591, 0.919, 0.623], [0.0, 1.837, 6.229], [0.0, 1.837, 8.098], [1.591, 0.919, 8.721], [1.591, 0.919, 5.607], [-1.591, 4.593, 1.246], [-1.591, 4.593, 3.115], [0.0, 3.674, 3.738], [0.0, 3.674, 0.623], [-1.591, 4.593, 6.229], [-1.591, 4.593, 8.098], [0.0, 3.674, 8.721], [0.0, 3.674, 5.607], [3.182, 1.837, 1.246], [3.182, 1.837, 3.115], [4.773, 0.919, 3.738], [4.773, 0.919, 0.623], [3.182, 1.837, 6.229], [3.182, 1.837, 8.098], [4.773, 0.919, 8.721], [4.773, 0.919, 5.607], [1.591, 4.593, 1.246], [1.591, 4.593, 3.115], [3.182, 3.674, 3.738], [3.182, 3.674, 0.623], [1.591, 4.593, 6.229], [1.591, 4.593, 8.098], [3.182, 3.674, 8.721], [3.182, 3.674, 5.607]]}, "structure_after_relaxing": {"cell_A": [[6.364, 0.0, 0.0], [-3.182, 5.511, 0.0], [0.0, 0.0, 9.993]], "symbols": ["Al", "N", "Al", "N", "Al", "N", "Ga", "N", "Al", "N", "Al", "N", "Al", "N", "Ga", "N", "Al", "N", "Ga", "N", "Al", "N", "Ga", "N", "Ga", "N", "Al", "N", "Al", "N", "Al", "N"], "positions_A": [[0.004, 1.838, 1.248], [0.035, 1.859, 3.147], [1.593, 0.918, 3.724], [1.591, 0.915, 0.702], [0.007, 1.839, 6.196], [0.006, 1.837, 8.085], [1.591, 0.915, 8.723], [1.594, 0.917, 5.628], [-1.595, 4.59, 1.248], [-1.594, 4.591, 3.158], [-0.006, 3.674, 3.734], [-0.038, 3.655, 0.682], [-1.594, 4.593, 6.197], [-1.627, 4.575, 8.096], [-0.005, 3.675, 8.713], [-0.002, 3.676, 5.637], [3.179, 1.844, 1.236], [3.146, 1.863, 3.136], [4.77, 0.925, 3.737], [4.774, 0.959, 0.686], [3.175, 1.842, 6.21], [3.176, 1.878, 8.107], [4.773, 0.921, 8.711], [4.77, 0.919, 5.693], [1.598, 4.586, 1.238], [1.593, 4.552, 3.193], [3.187, 3.672, 3.738], [3.223, 3.655, 0.626], [1.593, 4.585, 6.208], [1.626, 4.57, 8.112], [3.186, 3.674, 8.714], [3.184, 3.672, 5.634]]}}, "second_layer": {"material": "Al0.9375Ga0.0625N", "cell": "one special quasirandom structure of 32 atoms", "unstrained_a_by_Vegards_law_A": 3.107, "mean_strain_in_plane_percent": 2.41, "strain_along_growth_axis_percent": -1.36, "mean_tensile_stress_in_plane_GPa": 10.8, "mean_bond_lengths_A": {"Al–N": 1.912, "Ga–N": 1.963}, "band_gap_eV": {"HSE06": 4.93, "HSE06 with spin–orbit coupling": 4.93}, "HSE06_valleys_above_conduction_edge_eV": {"Γ": [0.0], "U": [1.12, 1.12, 1.12], "K": [1.41], "M": [1.65, 1.65, 1.65]}, "r2SCAN_splitting_of_top_two_valence_bands_by_strain_and_the_cells_low_symmetry_eV": 0.452, "structure_before_relaxing": {"cell_A": [[6.364, 0.0, 0.0], [-3.182, 5.511, 0.0], [0.0, 0.0, 9.824]], "symbols": ["Al", "N", "Al", "N", "Al", "N", "Al", "N", "Al", "N", "Al", "N", "Al", "N", "Al", "N", "Al", "N", "Al", "N", "Al", "N", "Al", "N", "Al", "N", "Al", "N", "Al", "N", "Ga", "N"], "positions_A": [[0.0, 1.837, 1.228], [0.0, 1.837, 3.07], [1.591, 0.919, 3.684], [1.591, 0.919, 0.614], [0.0, 1.837, 6.14], [0.0, 1.837, 7.982], [1.591, 0.919, 8.596], [1.591, 0.919, 5.526], [-1.591, 4.593, 1.228], [-1.591, 4.593, 3.07], [0.0, 3.674, 3.684], [0.0, 3.674, 0.614], [-1.591, 4.593, 6.14], [-1.591, 4.593, 7.982], [0.0, 3.674, 8.596], [0.0, 3.674, 5.526], [3.182, 1.837, 1.228], [3.182, 1.837, 3.07], [4.773, 0.919, 3.684], [4.773, 0.919, 0.614], [3.182, 1.837, 6.14], [3.182, 1.837, 7.982], [4.773, 0.919, 8.596], [4.773, 0.919, 5.526], [1.591, 4.593, 1.228], [1.591, 4.593, 3.07], [3.182, 3.674, 3.684], [3.182, 3.674, 0.614], [1.591, 4.593, 6.14], [1.591, 4.593, 7.982], [3.182, 3.674, 8.596], [3.182, 3.674, 5.526]]}, "structure_after_relaxing": {"cell_A": [[6.364, 0.0, 0.0], [-3.182, 5.511, 0.0], [0.0, 0.0, 9.831]], "symbols": ["Al", "N", "Al", "N", "Al", "N", "Al", "N", "Al", "N", "Al", "N", "Al", "N", "Al", "N", "Al", "N", "Al", "N", "Al", "N", "Al", "N", "Al", "N", "Al", "N", "Al", "N", "Ga", "N"], "positions_A": [[0.0, 1.837, 1.197], [0.0, 1.837, 3.101], [1.589, 0.92, 3.656], [1.591, 0.918, 0.647], [0.0, 1.837, 6.111], [0.0, 1.837, 8.022], [1.591, 0.919, 8.57], [1.588, 0.92, 5.556], [-1.586, 4.596, 1.208], [-1.588, 4.595, 3.11], [0.0, 3.672, 3.656], [0.0, 3.675, 0.647], [-1.589, 4.594, 6.1], [-1.556, 4.613, 8.0], [-0.0, 3.674, 8.57], [0.0, 3.671, 5.556], [3.182, 1.831, 1.208], [3.182, 1.833, 3.11], [4.775, 0.92, 3.656], [4.773, 0.918, 0.647], [3.182, 1.835, 6.1], [3.182, 1.796, 8.0], [4.773, 0.919, 8.57], [4.776, 0.92, 5.556], [1.586, 4.596, 1.208], [1.588, 4.595, 3.11], [3.182, 3.674, 3.651], [3.182, 3.674, 0.704], [1.589, 4.594, 6.1], [1.556, 4.613, 8.0], [3.182, 3.674, 8.572], [3.182, 3.674, 5.557]]}}, "superlattice_before_relaxing": {"cell_A": [[6.364, 0.0, 0.0], [-3.182, 5.511, 0.0], [0.0, 0.0, 29.736]], "symbols": ["Al", "N", "Al", "N", "Al", "N", "Ga", "N", "Al", "N", "Al", "N", "Al", "N", "Ga", "N", "Al", "N", "Ga", "N", "Al", "N", "Ga", "N", "Ga", "N", "Al", "N", "Al", "N", "Al", "N", "Al", "N", "Al", "N", "Al", "N", "Al", "N", "Al", "N", "Ga", "N", "Ga", "N", "Al", "N", "Al", "N", "Al", "N", "Al", "N", "Al", "N", "Al", "N", "Al", "N", "Al", "N", "Al", "N", "Al", "N", "Al", "N", "Al", "N", "Al", "N", "Al", "N", "Al", "N", "Al", "N", "Ga", "N", "Al", "N", "Al", "N", "Al", "N", "Al", "N", "Al", "N", "Al", "N", "Al", "N", "Al", "N"], "positions_A": [[0.004, 1.838, 1.248], [0.035, 1.859, 3.147], [1.593, 0.918, 3.724], [1.591, 0.915, 0.702], [0.007, 1.839, 6.196], [0.006, 1.837, 8.085], [1.591, 0.915, 8.723], [1.594, 0.917, 5.628], [-1.595, 4.59, 1.248], [-1.594, 4.591, 3.158], [-0.006, 3.674, 3.734], [-0.038, 3.655, 0.682], [-1.594, 4.593, 6.197], [-1.627, 4.575, 8.096], [-0.005, 3.675, 8.713], [-0.002, 3.676, 5.637], [3.179, 1.844, 1.236], [3.146, 1.863, 3.136], [4.77, 0.925, 3.737], [4.774, 0.959, 0.686], [3.175, 1.842, 6.21], [3.176, 1.878, 8.107], [4.773, 0.921, 8.711], [4.77, 0.919, 5.693], [1.598, 4.586, 1.238], [1.593, 4.552, 3.193], [3.187, 3.672, 3.738], [3.223, 3.655, 0.626], [1.593, 4.585, 6.208], [1.626, 4.57, 8.112], [3.186, 3.674, 8.714], [3.184, 3.672, 5.634], [0.004, 1.838, 11.241], [0.035, 1.859, 13.14], [1.593, 0.918, 13.717], [1.591, 0.915, 10.695], [-1.595, 4.59, 11.241], [-1.594, 4.591, 13.151], [-0.006, 3.674, 13.727], [-0.038, 3.655, 10.675], [3.179, 1.844, 11.229], [3.146, 1.863, 13.129], [4.77, 0.925, 13.73], [4.774, 0.959, 10.679], [1.598, 4.586, 11.231], [1.593, 4.552, 13.186], [3.187, 3.672, 13.731], [3.223, 3.655, 10.619], [0.0, 1.837, 16.187], [0.0, 1.837, 18.091], [1.589, 0.92, 18.645], [1.591, 0.918, 15.637], [0.0, 1.837, 21.101], [0.0, 1.837, 23.011], [1.591, 0.919, 23.56], [1.588, 0.92, 20.546], [-1.586, 4.596, 16.198], [-1.588, 4.595, 18.1], [0.0, 3.672, 18.645], [0.0, 3.675, 15.637], [-1.589, 4.594, 21.089], [-1.556, 4.613, 22.99], [0.0, 3.674, 23.56], [0.0, 3.671, 20.546], [3.182, 1.831, 16.198], [3.182, 1.833, 18.1], [4.775, 0.92, 18.645], [4.773, 0.918, 15.637], [3.182, 1.835, 21.089], [3.182, 1.796, 22.99], [4.773, 0.919, 23.56], [4.776, 0.92, 20.546], [1.586, 4.596, 16.198], [1.588, 4.595, 18.1], [3.182, 3.674, 18.64], [3.182, 3.674, 15.694], [1.589, 4.594, 21.089], [1.556, 4.613, 22.99], [3.182, 3.674, 23.561], [3.182, 3.674, 20.547], [0.0, 1.837, 26.017], [0.0, 1.837, 27.921], [1.589, 0.92, 28.476], [1.591, 0.918, 25.468], [-1.586, 4.596, 26.029], [-1.588, 4.595, 27.93], [0.0, 3.672, 28.476], [0.0, 3.675, 25.468], [3.182, 1.831, 26.029], [3.182, 1.833, 27.93], [4.775, 0.92, 28.476], [4.773, 0.918, 25.468], [1.586, 4.596, 26.029], [1.588, 4.595, 27.93], [3.182, 3.674, 28.471], [3.182, 3.674, 25.525]]}, "superlattice_after_relaxing": {"cell_A": [[6.364, 0.0, 0.0], [-3.182, 5.511, 0.0], [0.0, 0.0, 29.736]], "symbols": ["Al", "N", "Al", "N", "Al", "N", "Ga", "N", "Al", "N", "Al", "N", "Al", "N", "Ga", "N", "Al", "N", "Ga", "N", "Al", "N", "Ga", "N", "Ga", "N", "Al", "N", "Al", "N", "Al", "N", "Al", "N", "Al", "N", "Al", "N", "Al", "N", "Al", "N", "Ga", "N", "Ga", "N", "Al", "N", "Al", "N", "Al", "N", "Al", "N", "Al", "N", "Al", "N", "Al", "N", "Al", "N", "Al", "N", "Al", "N", "Al", "N", "Al", "N", "Al", "N", "Al", "N", "Al", "N", "Al", "N", "Ga", "N", "Al", "N", "Al", "N", "Al", "N", "Al", "N", "Al", "N", "Al", "N", "Al", "N", "Al", "N"], "positions_A": [[0.003, 1.838, 1.232], [0.035, 1.859, 3.136], [1.592, 0.918, 3.712], [1.589, 0.916, 0.673], [0.006, 1.838, 6.188], [0.006, 1.836, 8.081], [1.592, 0.915, 8.716], [1.593, 0.918, 5.621], [-1.592, 4.593, 1.236], [-1.592, 4.592, 3.15], [-0.007, 3.673, 3.725], [-0.039, 3.654, 0.655], [-1.595, 4.593, 6.184], [-1.627, 4.575, 8.089], [-0.005, 3.675, 8.703], [-0.003, 3.674, 5.631], [3.178, 1.839, 1.227], [3.145, 1.859, 3.13], [4.77, 0.925, 3.728], [4.773, 0.96, 0.662], [3.174, 1.842, 6.198], [3.176, 1.877, 8.101], [4.772, 0.921, 8.701], [4.77, 0.92, 5.69], [1.59, 4.589, 1.232], [1.59, 4.553, 3.19], [3.188, 3.671, 3.721], [3.219, 3.655, 0.649], [1.593, 4.584, 6.195], [1.626, 4.569, 8.105], [3.187, 3.673, 8.703], [3.184, 3.671, 5.623], [0.004, 1.838, 11.236], [0.037, 1.859, 13.137], [1.592, 0.919, 13.713], [1.592, 0.915, 10.695], [-1.596, 4.59, 11.234], [-1.594, 4.591, 13.151], [-0.006, 3.673, 13.723], [-0.037, 3.655, 10.672], [3.18, 1.844, 11.226], [3.146, 1.863, 13.131], [4.772, 0.926, 13.725], [4.774, 0.959, 10.677], [1.598, 4.587, 11.225], [1.594, 4.551, 13.188], [3.189, 3.672, 13.728], [3.223, 3.654, 10.615], [0.007, 1.84, 16.196], [0.005, 1.839, 18.093], [1.59, 0.919, 18.652], [1.593, 0.919, 15.622], [-0.0, 1.837, 21.106], [-0.0, 1.837, 23.015], [1.591, 0.919, 23.572], [1.589, 0.919, 20.549], [-1.59, 4.594, 16.189], [-1.591, 4.594, 18.093], [0.001, 3.674, 18.649], [-0.002, 3.673, 15.628], [-1.588, 4.595, 21.101], [-1.555, 4.613, 22.998], [0.0, 3.674, 23.574], [-0.0, 3.672, 20.547], [3.177, 1.84, 16.2], [3.179, 1.839, 18.098], [4.775, 0.919, 18.641], [4.773, 0.921, 15.686], [3.183, 1.834, 21.099], [3.183, 1.796, 22.997], [4.774, 0.919, 23.575], [4.776, 0.92, 20.543], [1.592, 4.586, 16.193], [1.592, 4.589, 18.094], [3.183, 3.675, 18.653], [3.186, 3.672, 15.632], [1.588, 4.595, 21.099], [1.555, 4.614, 22.997], [3.182, 3.674, 23.576], [3.183, 3.675, 20.554], [0.001, 1.836, 26.036], [0.002, 1.835, 27.938], [1.59, 0.917, 28.503], [1.591, 0.919, 25.476], [-1.585, 4.598, 26.044], [-1.588, 4.598, 27.94], [-0.005, 3.673, 28.495], [0.001, 3.674, 25.479], [3.181, 1.83, 26.047], [3.18, 1.831, 27.944], [4.773, 0.922, 28.499], [4.773, 0.918, 25.48], [1.585, 4.596, 26.05], [1.587, 4.595, 27.951], [3.186, 3.673, 28.487], [3.181, 3.674, 25.537]]}, "run_times": ["r²SCAN+rVV10 relaxation of a strained layer in VASP, 2 runs (32 atoms): 817 to 912 s each on 16 vCPUs (AMD EPYC).", "r²SCAN and HSE06 levels of a strained layer in VASP, 2 runs (32 atoms): 919 to 1,006 s each on 16 vCPUs (AMD EPYC, Intel Xeon).", "r²SCAN levels of a strained layer, without and with spin–orbit coupling, in VASP, 2 runs (32 atoms): 370 to 559 s each on 16 vCPUs (Intel Xeon).", "r²SCAN relaxation of the superlattice in VASP, 2 runs (96 atoms): 539 to 639 s each on 60 vCPUs (Intel Xeon)."]}